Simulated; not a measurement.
{"formula": "Bi2MnInO6", "space_group": "P1", "property": "relaxed structure and formation energy", "method": {"name": "r²SCAN+U (U = 1.7 eV on Mn)", "program": "dft", "known_error": "On oxides and halides with a U in our tests, it missed measured formation enthalpies by 0.03 eV per atom and volumes by 1% on average. Its competing phases and elements may have used any of our builds. Put on one zero, their energies agreed within 0.13 meV per atom in nine of ten, but about one magnetic run in fifty ended in another state."}, "notes": ["A learned potential took the relaxation's first steps, and DFT finished it. No distortion of lower symmetry was looked for, except any that an order of spins or orbitals brings, so the crystal may be unstable against one.", "The values with spin–orbit coupling rest on a further run, with no atom moved and the spins started along c. All the others leave it out. In our tests on four compounds of Pb, formation energies lay 0.12 eV per atom below measured enthalpies on average without the coupling, and 0.03 below with it.", "The hull is built from a list of measured and predicted phases of these elements, in the same method. Most of those were relaxed by a learned potential and then loosely by DFT, which in a few left the potential's cell as it was.", "The energies of the metals with a U, and of O₂, F₂ and Cl₂, each have a shift that is fitted to measured formation enthalpies.", "A label such as Bi1 counts that element's sites, in the structure's order.", "Our list of phases has no other structure of this formula, so none was compared.", "In our tests on oxides, the gap in r²SCAN with a U missed measured ones by 0.5 eV on average, and was about as often too wide as too narrow.", "r²SCAN+U can choose the wrong magnetic order, or give one to a crystal that really has none."], "caution": "Some of these results are doubtful; see the notes after them.", "structure": {"cell": {"a": 5.511, "b": 5.68, "c": 5.847, "alpha": 118.57, "beta": 117.42, "gamma": 90.43}, "sites": [["Bi", "1a", 0, 0, 0], ["Bi", "1a", 0.4708, 0.4914, 0.9851], ["Mn", "1a", 0.708, 0.1394, 0.4136], ["In", "1a", 0.2056, 0.6583, 0.4309], ["O", "1a", 0.0424, 0.361, 0.9228], ["O", "1a", 0.3578, 0.8287, 0.894], ["O", "1a", 0.406, 0.3108, 0.4162], ["O", "1a", 0.5376, 0.8396, 0.4228], ["O", "1a", 0.8498, 0.3439, 0.2939], ["O", "1a", 0.9286, 0.8873, 0.3075]], "relaxed_in": "r²SCAN+U (U = 1.7 eV on Mn)", "before_relaxation": {"source": "a calculated one from the Alexandria database", "space_group": "P1", "cell": {"a": 5.619, "b": 5.795, "c": 5.847, "alpha": 118.81, "beta": 117.94, "gamma": 90.26}, "sites": [["Bi", "1a", 0, 0, 0], ["Bi", "1a", 0.4846, 0.4938, 0.9938], ["Mn", "1a", 0.708, 0.1371, 0.4209], ["In", "1a", 0.209, 0.6555, 0.4353], ["O", "1a", 0.0505, 0.3552, 0.9298], ["O", "1a", 0.3549, 0.8317, 0.9063], ["O", "1a", 0.4156, 0.3169, 0.4472], ["O", "1a", 0.5529, 0.8464, 0.453], ["O", "1a", 0.848, 0.3397, 0.296], ["O", "1a", 0.9166, 0.87, 0.298]]}}, "values": {"formation_energy_eV_per_atom": -1.632, "energy_above_hull_meV_per_atom": 49, "band_gap_eV": 1.24, "gap_is_direct": false, "least_direct_gap_eV": 1.48, "density_g_per_cm3": 8.32, "volume_Å3_per_atom": 13.64, "magnetic_order": "ferromagnetic", "kind_of_order_is_decided_in_this_method": true, "net_moment_μB_per_formula_unit": 4.0, "formation_energy_with_spin_orbit_eV_per_atom": -1.541, "band_gap_with_spin_orbit_eV": 1.23, "dimensions_of_bonding": 3, "is_polar": true, "nearest_neighbours_Å": {"Mn–O": 1.93, "In–O": 2.09, "Bi–O": 2.2}, "neighbours": {"Bi1": "6 O (5 at 2.20 to 2.41 and 1 at 2.80 Å) [2 more O at 3.34 to 3.35 Å]", "Bi2": "6 O at 2.21 to 2.81 Å [2 more O at 3.29 to 3.38 Å]", "Mn": "6 O (4 at 1.93 to 1.97 and 2 at 2.27 to 2.34 Å) [MnO₆ octahedron, uneven bonds, angles 79 to 102°]", "In": "6 O at 2.09 to 2.28 Å [InO₆ octahedron, angles 77 to 106°]", "O1 and O2": "1 Mn at 2.27 to 2.34 Å, 2 Bi at 2.24 to 2.41 Å and 1 In at 2.09 to 2.28 Å", "O3 and O4": "1 Mn at 1.94 to 1.97 Å, 2 Bi (1 at 2.20 to 2.21 and 1 at 2.80 to 2.81 Å) and 1 In at 2.12 to 2.25 Å", "O5 and O6": "1 Mn at 1.93 to 1.95 Å, 1 In at 2.11 to 2.19 Å and 2 Bi at 2.36 to 2.54 Å"}, "shortest_distances_of_other_pairs_Å": {"Bi–Mn": 3.1, "Bi–In": 3.15, "Bi–Bi": 3.85, "Mn–In": 3.89}, "lowest_mixture_of_other_formulas": [{"formula": "Bi2O3", "space_group": "P2_1/c", "share_of_atoms": 0.45, "formation_energy_eV_per_atom": -1.373, "structure_is_from": "the Materials Project"}, {"formula": "In2O3", "space_group": "Ia-3", "share_of_atoms": 0.25, "formation_energy_eV_per_atom": -1.94, "structure_is_from": "the Materials Project"}, {"formula": "BiMn2O5", "space_group": "Pbam", "share_of_atoms": 0.16, "formation_energy_eV_per_atom": -1.814, "structure_is_from": "the Materials Project"}, {"formula": "Mn3O4", "space_group": "I4_1/amd", "share_of_atoms": 0.14, "formation_energy_eV_per_atom": -2.061}], "energy_above_that_mixture_meV_per_atom": 49}, "notes_on_the_results": {"notes": ["Through its 6 O, Bi1 shares a face with 1 In, edges with 3 Mn, and corners with 6 Bi (Bi–O–Bi 111 to 124°) and 3 In. Through its 6 O, Bi2 shares a face with 1 Mn, edges with 3 In, and corners with 6 Bi (Bi–O–Bi 111 to 124°) and 3 Mn. Through its 6 O, Mn shares a face with 1 Bi, edges with 3 Bi, and corners with 3 Bi and 6 In. Through its 6 O, In shares a face with 1 Bi, edges with 3 Bi, and corners with 3 Bi and 6 Mn.", "The formation energy is relative to rhombohedral Bi, Mn's fitted energy, tetragonal In and O₂'s fitted energy.", "The gap depends on the magnetic order: on the k-points of the final runs in r²SCAN+U, an order with opposed spins at +2.1 meV per Mn has a gap about 0.3 eV wider than the given order's.", "Occupations of the d shells' natural orbitals, out of 1 for each spin, with U = 1.7 eV on Mn: Mn, majority 1.00 × 2, 0.99, 0.98, 0.47 and minority 0.24, 0.13, 0.09, 0.07 × 2.", "The electrons with a U may settle in several states, and this is the lowest that a search found in this cell.", "The band gap is indirect, from Γ to a point near k = (0.5, −0.46, 0.21). Both edges of the gap belong to the majority spin. The least direct gap within one spin lies at a point near k = (0.49, 0.45, −0.22). Here k is in the reciprocal axes of the conventional cell."]}, "run_times": {"relaxation_and_ground_state": ["The learned potential PET-OMat, first guess at the structure, which DFT may not use (10 atoms): 9 s on 4 vCPUs (Intel Xeon).", "r²SCAN+U single point, 5 runs (10 atoms, spin-polarised): from 14 s (48 k-points, light settings) to 24 s (4×4×4 k-mesh) on 4 vCPUs (AMD EPYC), summing to 88 s.", "r²SCAN+U single point, 12 runs (spin-polarised): from 10 s (20 atoms, 32 k-points, light settings) to 69 s (40 atoms, 84 k-points) on 16 vCPUs (AMD EPYC), summing to 4.2 min.", "r²SCAN+U search for the lowest filling of the orbitals, 2 runs (10 atoms, 3×3×3 k-mesh, spin-polarised, light settings): 16 s each on 4 vCPUs (AMD EPYC).", "r²SCAN+U relaxation (10 atoms, 4×4×4 k-mesh, spin-polarised, 8 steps): 15 s on 16 vCPUs (AMD EPYC).", "r²SCAN+U single point with band energies, 3 runs (10 atoms, 336 k-points, spin-polarised): from 20 s (bands at 30 k-points) to 36 s (bands at 247 k-points) on 16 vCPUs (AMD EPYC), summing to 82 s.", "r²SCAN+U single point with band energies (10 atoms, 48 k-points, bands at 21 k-points, spin-polarised): 20 s on 4 vCPUs (AMD EPYC).", "r²SCAN+U+SOC single point with band energies (10 atoms, 48 k-points, bands at 21 k-points): 17 s on 16 vCPUs (AMD EPYC).", "Together these used 1.8 vCPU-hours."]}}